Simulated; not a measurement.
{"formula": "Sn2P2Se6", "space_group": "P2_1/c", "property": "surface energy and band edges", "of": {"face": "(0 1 0)", "termination": "Se, with half a plane of Se at 0.87 Å and Sn at 1.41 Å beneath it as cut"}, "method": {"name": "r²SCAN+rVV10 on a slab, with HSE06 for the band edges that are marked so", "program": "dft", "known_error": "In our tests on ten faces, ionisation energies were on average 0.4 eV off in HSE06 and 0.8 in r²SCAN, and up to 1.1 and 1.7 too low (MgO), and seven faces' affinities 0.3 and 0.4 eV off on average, and up to 0.9 and 1.2; the surface energy is untested."}, "notes": ["The cut isn't flat, but goes round some atoms.", "The slab is bare and stoichiometric. A learned potential (PET-OMat) chose its cut and starting positions, from which r²SCAN+rVV10 relaxed it, with its middle held. A reconstruction may have been missed.", "The values leave out spin–orbit coupling.", "The remaining notes are on the crystal's structure and ground state.", "The gap in r²SCAN+rVV10 is typically 20 to 30% too narrow, by our tests."], "values": {"surface_energy_J_per_m2": 0.26, "ionisation_energy_eV": 5.59, "electron_affinity_eV": 4.23, "ionisation_energy_hse06_eV": 5.79, "electron_affinity_hse06_eV": 4.07, "gap_at_face_eV": 1.36, "tensile_surface_stress_averaged_over_directions_N_per_m": 0.2, "outer_atoms_move_out_from_slab_middle_A": {"Se": 0.0}}, "structure": {"cell": {"a": 6.852, "b": 7.673, "c": 11.909, "beta": 124.36}, "sites": [["Sn", "4e", 0.2482, 0.128, 0.2891], ["P", "4e", 0.1224, 0.6062, 0.0673], ["Se", "4e", 0.1048, 0.1881, 0.9412], ["Se", "4e", 0.2912, 0.6985, 0.9646], ["Se", "4e", 0.3783, 0.0065, 0.7669]], "relaxed_in": "r²SCAN+rVV10", "starting_structure": "a measured one from the Crystallography Open Database", "slab": {"atoms": 60, "thickness_A": 23.0, "surface_cell": {"a": 6.85, "b": 9.83, "gamma": 90.8}}}, "ground_state": {"method": "r²SCAN+rVV10", "program": "dft", "energy_above_hull_meV_per_atom": 12, "magnetic_order": "none"}, "notes_on_the_results": {"notes": ["The cut breaks 3.0 Sn–Se (3.00 Å) bonds per nm², besides 5.9 Sn–Se (3.43 to 3.46 Å) contacts, for the two new faces together."]}, "run_times": {"this_property": ["The learned potential PET-OMat, first guess at the structure, which DFT may not use (20 atoms): 8 s on 4 vCPUs (Intel Xeon).", "The learned potential PET-OMat, screening and relaxations of candidate slabs, 3 runs (at most 128 atoms): from 72 s (1 face) to 5.6 min (15 faces) on 16 vCPUs, summing to 9.3 min.", "r²SCAN+rVV10 relaxation in a fixed cell (40 atoms, 6 k-points, cell with vacuum, 6 steps): 43 s on 16 vCPUs (AMD EPYC).", "r²SCAN+rVV10 single point, 3 runs: from 14 s (20 atoms, 24 k-points) to 37 s (40 atoms, 6 k-points, cell with vacuum) on 4 vCPUs, summing to 75 s.", "r²SCAN+rVV10 relaxation in a fixed cell, 5 runs (cell with vacuum): from 43 s (40 atoms, 6 k-points, 6 steps) to 82 s (60 atoms, 9 k-points, 6 steps) on 16 vCPUs (AMD EPYC), summing to 5.2 min.", "r²SCAN+rVV10 single point, 8 runs (cell with vacuum): from 12 s (40 atoms, 2 k-points) to 46 s (60 atoms, 9 k-points) on 16 vCPUs (AMD EPYC), summing to 3.6 min.", "r²SCAN+rVV10 single point (20 atoms, 3×3×3 k-mesh): 19 s on 4 vCPUs (AMD EPYC).", "r²SCAN+rVV10 single point with band energies, 4 runs: from 9 s (20 atoms, 36 k-points, bands at 1 k-point) to 1.9 min (60 atoms, 9 k-points, bands at 17 k-points, cell with vacuum) on 16 vCPUs (AMD EPYC), summing to 5.2 min.", "r²SCAN+rVV10 single point with band energies (20 atoms, 18 k-points, bands at 1 k-point): 15 s on 4 vCPUs (AMD EPYC).", "HSE06 single point with band energies (20 atoms, 36 k-points, bands at 6 k-points): 43 s on 32 vCPUs (AMD EPYC).", "HSE06 single point, 3 runs (40 atoms, cell with vacuum): from 47 s (2 k-points) to 76 s (4 k-points) on 16 vCPUs (AMD EPYC), summing to 3.1 min.", "Together these used 7.7 vCPU-hours.", "These runs were for 3 cuts of its faces together."]}}